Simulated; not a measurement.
{"material": "amorphous Hf₅₂Ti₂₆Zr₂₂ oxide", "nominal_atomic_percent": {"Hf": 17.33, "O": 66.67, "Ti": 8.67, "Zr": 7.33}, "how_its_cells_were_made": "The learned potential PET-MAD-S 1.6 cooled 6 melts of about 100 atoms (starting temperature 4100 to 4500 K) at 91 to 99 K/ps, with its pressure corrected to DFT's, to 45% of their starting temperature, and then to 300 K in a few ps. VASP, in r²SCAN+rVV10 without spin, then relaxed each glass's atoms and volume at 0 K. Springs kept the hot anions from pairing. So fast a quench leaves more disorder than a real glass has, and the composition may really crystallise or unmix.", "cell": "Number 1 of 6. One cell's values scatter about the glass's.", "atoms_in_the_cell": {"Hf": 17, "O": 66, "Ti": 9, "Zr": 7}, "structure": {"method": "A learned potential's quench, last relaxed in r²SCAN+rVV10 by our DFT code.", "cubic_cell_side_angstrom": 10.508, "positions_angstrom": {"Hf": [[10.5, 7.4, 7.49], [3.52, 5.13, 2.71], [4.98, 8.06, 4.47], [2.06, 5.55, 5.71], [1.85, 6.84, 0.12], [9.22, 3.87, 9.07], [3.94, 7.34, 7.88], [9.33, 6.85, 10.48], [2.72, 10.29, 2.97], [2.26, 3.7, 8.76], [10.44, 0.63, 0.61], [9.73, 0.64, 8.2], [3.52, 2.26, 0.98], [0.71, 2.69, 3.08], [5.29, 2.7, 3.83], [5.16, 4.68, 6.42], [7.08, 1.11, 0.76]], "O": [[4.09, 1.34, 2.82], [7.09, 2.39, 2.69], [3.51, 9.22, 7.55], [2.58, 1.91, 9.62], [6.76, 4.95, 1.0], [4.79, 1.57, 5.53], [6.41, 3.43, 5.43], [10.28, 2.14, 9.66], [4.77, 3.69, 2.13], [0.37, 6.74, 1.43], [7.78, 2.88, 10.5], [0.81, 10.34, 9.42], [0.36, 7.76, 9.52], [5.16, 6.4, 3.27], [7.28, 0.91, 5.1], [3.22, 8.15, 9.71], [1.64, 1.18, 4.21], [8.5, 2.37, 7.73], [2.21, 3.66, 2.11], [9.7, 7.47, 3.67], [3.54, 0.01, 0.53], [8.55, 7.62, 6.54], [9.36, 5.99, 8.46], [0.14, 1.38, 6.6], [6.78, 5.99, 6.22], [5.56, 3.23, 7.88], [8.49, 0.21, 10.01], [3.14, 4.43, 7.12], [8.0, 10.26, 7.48], [9.14, 9.99, 4.25], [3.46, 6.44, 1.22], [5.59, 0.43, 7.89], [7.74, 5.25, 3.24], [0.43, 3.83, 7.7], [8.03, 7.95, 9.27], [1.23, 9.14, 4.08], [1.98, 6.81, 7.44], [5.4, 2.02, 0.17], [4.53, 9.11, 2.82], [1.56, 1.18, 1.69], [1.44, 5.12, 9.82], [0.11, 9.39, 7.04], [5.95, 8.12, 8.08], [5.84, 7.31, 0.68], [1.15, 3.83, 4.95], [9.47, 1.83, 1.94], [3.82, 4.0, 10.13], [2.17, 8.61, 1.78], [3.39, 9.72, 4.98], [7.13, 7.98, 4.06], [7.56, 10.36, 2.33], [5.23, 5.8, 8.33], [7.37, 4.84, 8.8], [9.27, 4.87, 0.35], [5.78, 9.32, 5.77], [10.03, 9.39, 1.62], [0.19, 6.3, 5.76], [8.94, 4.38, 5.86], [4.04, 4.3, 4.62], [9.94, 4.23, 2.73], [2.69, 0.86, 7.13], [8.17, 7.45, 1.54], [6.05, 9.88, 10.48], [4.09, 6.73, 5.88], [2.17, 6.39, 3.81], [9.62, 2.22, 4.45]], "Ti": [[8.42, 3.97, 1.86], [0.97, 7.66, 3.04], [6.92, 9.45, 8.95], [10.27, 3.21, 6.03], [4.37, 0.09, 6.44], [6.62, 6.41, 2.06], [8.37, 1.17, 3.66], [7.21, 6.53, 7.98], [8.69, 8.84, 2.66]], "Zr": [[8.63, 6.09, 4.92], [6.69, 1.9, 6.88], [4.39, 8.57, 0.89], [7.8, 9.32, 5.62], [5.83, 3.95, 9.9], [1.4, 10.45, 5.77], [2.77, 10.43, 9.11]]}}, "density": {"method": "The volume that VASP's r²SCAN+rVV10 gave after the learned potential's quench.", "known_error": "It was 4% from the measured density (root mean square) in 45 oxide glasses and dense films.", "g_per_cm3": 7.38}, "thermal_conductivity": {"method": "Calculated by the harmonic theory of Allen and Feldman, in r²SCAN+rVV10 without spin, by our plane-wave PAW DFT code. That relaxed the cell's atoms again at its volume, to 0.003 eV/Å, and found its force constants by perturbation theory, at 500 eV and Γ. They were interpolated to 4×4×4 wavevectors, with the long-ranged forces of the Born charges. A mode's diffusivity sums its couplings to the others by the heat flux, and we gave that sum's delta function a Gaussian's standard deviation of 1.2 meV, which is four spacings of the lower half of the modes. The modes have Bose–Einstein statistics, and the structure is frozen at every temperature. Anharmonicity, the long free paths of sound waves, any electrons' heat and a film's interfaces are left out.", "known_error": "It usually reads low, and it failed its check on films. For about 55 bulk oxide glasses at room temperature, it gave a median 0.8 of the measured value, and 0.65 to 1.1 for eight in ten. About a quarter of those were measured as diffusivities, which we multiplied by our own heat capacities. For 19 oxide and nitride films the median was 0.8 too, but that range was 0.5 to 1.6, and it predicted the changes between one laboratory's films no better than assuming none. In–Zn and In–Ga–Zn oxides read 0.45 to 0.75, and no oxide of Hf or Zr could be checked. Other temperatures are nearly unchecked, and the cold values can be much lower still, as Si₃N₄'s was at 100 K.", "at_300_k_w_per_m_k": 0.966, "along_x_y_and_z_at_300_k_w_per_m_k": [0.97, 1.0, 0.925], "by_temperature_w_per_m_k": {"100 K": 0.444, "150 K": 0.637, "200 K": 0.783, "250 K": 0.89, "300 K": 0.966, "400 K": 1.06, "500 K": 1.12, "600 K": 1.15}}, "dielectric_response": {"method": "Perturbation theory in r²SCAN+rVV10 by our DFT code, on a shifted 2×2×2 mesh, with the ions' part from the harmonic modes at Γ. One soft mode can dominate that part in a cell.", "known_error": "These weren't themselves checked against measurements. In 356 oxide cells both constants were a median 2% above those of a method in VASP, whose static constant erred by about 25% against measured oxides. That one was 1.6 to 1.8 times too high for five of nine films with much La or Zr, and only 0.4 to 0.6 of the four highest measured constants, those of Nb₂O₅, SrTa₂O₆, LaLuO₃ and a bismuth borate.", "electronic_dielectric_constant": 4.88, "static_dielectric_constant": 22.1, "mean_born_charges_e": {"Hf": 5.2, "O": -2.58, "Ti": 4.93, "Zr": 5.34}}, "run_times": ["r²SCAN+rVV10 relaxation, perturbation theory with a field and Allen–Feldman sums in our DFT code (99 atoms): 703 s on 16 vCPUs (AMD EPYC)."]}